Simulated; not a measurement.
{"formula": "Ba2As3O6Br", "space_group": "P2_1/m", "property": "electric field gradients and quadrupole couplings", "method": {"name": "r²SCAN", "program": "dft", "known_error": "In our tests on 74 crystals, 83 quadrupole couplings of various elements lay typically 10% from the measured ones, and within 25% four times in five, though small ones can be far off."}, "notes": ["The gradients are for atoms at rest. Vzz is the tensor's principal value of largest size. A coupling is the size of eQVzz/h, for the isotope's tabulated quadrupole moment Q (Stone, IAEA, INDC(NDS)-0833, 2021). A site's number counts its element's sites in the structure's order.", "The remaining notes are on the crystal's structure and ground state.", "The gap in r²SCAN is typically 20 to 30% too narrow, by our tests."], "caution": "Some of these results are doubtful; see the notes after them.", "values": {"sites": {"Ba1": {"Vzz_1e21_V_per_m2": 10.3, "asymmetry": 0.97, "isotope": "137Ba", "quadrupole_coupling_size_MHz": 59.0, "highest_NQR_line_MHz": 33.8}, "Ba2": {"Vzz_1e21_V_per_m2": -3.81, "asymmetry": 0.8, "isotope": "137Ba", "quadrupole_coupling_size_MHz": 21.7, "highest_NQR_line_MHz": 12.0}, "As1": {"Vzz_1e21_V_per_m2": -26.9, "asymmetry": 0.04, "isotope": "75As", "quadrupole_coupling_size_MHz": 202, "highest_NQR_line_MHz": 101}, "As2": {"Vzz_1e21_V_per_m2": -32.7, "asymmetry": 0.22, "isotope": "75As", "quadrupole_coupling_size_MHz": 246, "highest_NQR_line_MHz": 124}, "As3": {"Vzz_1e21_V_per_m2": -31.8, "asymmetry": 0.75, "isotope": "75As", "quadrupole_coupling_size_MHz": 239, "highest_NQR_line_MHz": 130}, "O1": {"Vzz_1e21_V_per_m2": 10.2, "asymmetry": 0.44, "isotope": "17O", "quadrupole_coupling_size_MHz": 6.32, "highest_NQR_line_MHz": 1.83}, "O2": {"Vzz_1e21_V_per_m2": 9.14, "asymmetry": 0.08, "isotope": "17O", "quadrupole_coupling_size_MHz": 5.66, "highest_NQR_line_MHz": 1.7}, "O3": {"Vzz_1e21_V_per_m2": 8.7, "asymmetry": 0.31, "isotope": "17O", "quadrupole_coupling_size_MHz": 5.38, "highest_NQR_line_MHz": 1.59}, "O4": {"Vzz_1e21_V_per_m2": 10.1, "asymmetry": 0.59, "isotope": "17O", "quadrupole_coupling_size_MHz": 6.27, "highest_NQR_line_MHz": 1.78}, "Br": {"Vzz_1e21_V_per_m2": -4.06, "asymmetry": 0.72, "Vzz_axis": "at 76° to its shortest bond (to Ba)", "isotope": "79Br", "quadrupole_coupling_size_MHz": 30.3, "highest_NQR_line_MHz": 16.4}}}, "structure": {"cell": {"a": 8.35, "b": 5.464, "c": 11.245, "beta": 106.81}, "sites": [["Ba", "2e", 0.0797, 0.25, 0.2115], ["Ba", "2e", 0.1629, 0.25, 0.614], ["As", "2e", 0.5999, 0.25, 0.8393], ["As", "2e", 0.6082, 0.25, 0.1772], ["As", "2e", 0.7174, 0.25, 0.5831], ["O", "2e", 0.7574, 0.25, 0.7631], ["O", "2e", 0.8023, 0.25, 0.2815], ["O", "4f", 0.145, 0.5118, 0.413], ["O", "4f", 0.4764, 0.0048, 0.7483], ["Br", "2e", 0.1764, 0.25, 0.9368]], "relaxed_in": "r²SCAN", "starting_structure": "a guess, made by putting other elements into another crystal's structure, and relaxing or resizing it with learned potentials"}, "ground_state": {"method": "r²SCAN", "program": "dft", "energy_above_hull_meV_per_atom": 0, "magnetic_order": "none"}, "notes_on_the_results": {"notes": ["By Löwdin's projections, Br's p orbital along the axis of Vzz holds 1.87 electrons, and the two across it 1.83 each on average. These counts move charge from anions to cations, so they compare only between sites with like neighbours, and to about 0.03 electron. In our tests an imbalance of under 0.2 electron followed the gradient poorly.", "Where the asymmetry is near 1, Vzz's sign and axis say little."]}, "run_times": {"this_property": ["r²SCAN single point with electric field gradients (24 atoms, 96 k-points): 27 s on 16 vCPUs (Intel Xeon).", "r²SCAN single point (24 atoms, 96 k-points): 33 s on 16 vCPUs (Intel Xeon).", "Together these used 16 vCPU-minutes."]}}